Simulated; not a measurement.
{"formula": "Ca2Rh2Zn3Ga", "space_group": "Cm", "property": "optical response and colour of a metal", "method": {"name": "r²SCAN", "program": "dft", "known_error": "In our tests on 21 metals, its reflectance near 633 nm missed the measured one by 4 percentage points in the median, but by 19 to 28 in copper, TiN and AuAl₂, and in an earlier test by 38 in VN."}, "notes": ["The spectrum is that of independent particles, without local fields or spin–orbit coupling. The free electrons' damping isn't calculated, but taken as 0.1 eV. The transitions between bands are smeared by 0.1 eV, and their lifetimes, which would smooth peaks and dips, are left out.", "A reflectance is a flat surface's at normal incidence, and the colour is that of its mirror reflection in daylight. They and ε are means over polarisations. The film is free-standing and has that mean ε, and the sunlight is AM1.5G. The sphere is far smaller than the wavelength, and a value for a range is a mean over photon energy.", "The lowest plasmon is taken as the first energy at which ε₁ rises through zero with an ε₂ under 2, or under 5 if that zero is sharp. The strongest peak of energy loss can lie far higher. Over 8 eV ε₁ often grazes zero, so the plasmon can be many eV wide, and another zero could have counted. Its energy hasn't been tested against measurement."], "structure": {"cell": {"a": 10.529, "b": 4.164, "c": 6.83, "beta": 92.5}, "sites": [["Ca", "2a", 0, 0, 0], ["Ca", "2a", 0.1267, 0, 0.4978], ["Rh", "2a", 0.2827, 0, 0.9591], ["Rh", "2a", 0.8417, 0, 0.54], ["Zn", "2a", 0.3855, 0, 0.3108], ["Zn", "2a", 0.4407, 0, 0.6847], ["Zn", "2a", 0.7408, 0, 0.1939], ["Ga", "2a", 0.6933, 0, 0.8144]], "relaxed_in": "r²SCAN", "starting_structure": "a calculated one from the Open Quantum Materials Database"}, "values": {"unscreened_plasma_energy_of_free_electrons_eV": 3.7, "least_unscreened_plasma_energy_over_polarisations_eV": 2.77, "polarisation_of_plasmon_and_onset": "in the direction in which the crystal conducts best", "lowest_plasmon_eV": 12.53, "interband_onset_eV": null, "reflectance_percent": {"450 nm": 57, "550 nm": 58, "633 nm": 59, "650 nm": 60}, "permittivity_at_633_nm": {"ε1": -7.2, "ε2": 17}, "interband_ε2": {"0.5 eV": 67, "0.75 eV": 55, "1 eV": 43, "1.25 eV": 33, "1.5 eV": 25, "2 eV": 17, "3 eV": 8.4, "5 eV": 4.0}, "plasmonic_quality_−ε1/ε2_at_633_nm": 0.42, "colour_CIELAB": {"L*": 81, "a*": 1, "b*": 1, "C*": 1}, "sunlight_absorbed_by_an_opaque_piece_percent": 37, "daylight_through_a_10_nm_film_percent": 28, "width_of_hyperbolic_range_eV": 0.0, "absorption_of_a_small_sphere_in_water_um2_per_um3": {"400 to 700 nm": 20, "700 to 1350 nm": 5.0}, "mean_interband_ε2_from_800_to_2500_nm": 43}, "ground_state": {"method": "r²SCAN", "program": "dft", "energy_above_hull_meV_per_atom": 47, "magnetic_order": "none"}, "notes_on_the_results": {"notes": ["The free electrons' plasma energy is 3.70 eV (4.2 at 15° from c, 3.9 along b and 2.8 at 12° from a). The plasmon is given for light polarised in the direction in which the crystal conducts best. That polarisation's ε₁ first rises through zero at 5.85 eV, but with an ε₂ of 3.6 that is too damped to count as a plasmon. With such a loss a zero counts only if its width is under a fifth of its energy, and this one's width is more than that energy. The lowest zero that is sharp, or has little loss, is the plasmon at 12.53 eV.", "For light polarised in the direction in which the crystal conducts best, the ε₂ of the transitions between bands is already over 1 at 0.3 eV, the lowest energy that is looked at, so no onset is given. A clear window, in which it stays under 1 just above the plasmon, is looked for only where the plasmon lies under 5 eV.", "At 633 nm, by axis, ε is −11 + 19i along b, −8.8 + 22i nearly perpendicular to the ab plane and −2.3 + 11i at 7° from a. Depending on the polarisation, the reflectance runs from 49 to 66%, a contrast of 16 points by the unrounded values.", "The absorption of a small sphere of it in water has no strong, clear peak between 0.5 and 5 eV, but rises to 97 μm² per μm³ by 5 eV. The sphere's plasmon needs ε₁ near −3.5 and a small ε₂.", "From 2.19 eV to 3.55 eV, ε₁ is negative for one polarisation and positive for another, and that is the widest of several such stretches. But to count as hyperbolic it has to be larger in size than ε₂ in both, and no such range is 0.05 eV wide. Within that stretch it comes nearest at 2.56 eV, where ε is −8.6 + 10i along c and 1.9 + 9.9i perpendicular to the bc plane."]}, "run_times": {"this_property": ["r²SCAN single point with independent-particle optics (8 atoms, 480 k-points, 240-point k-mesh for the optics, 117 bands, k·p interpolation between the k-points): 2.4 min on 4 vCPUs (AMD EPYC)."]}}